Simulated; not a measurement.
{"material": "ZrRu on AlAs(001)", "family": "metallic compounds on III–V and II–VI semiconductors", "design": {"semiconductor": "AlAs", "face": "(001)", "contact": "ZrRu"}, "name": "ZrRu on AlAs(001)", "semiconductor": "AlAs", "semiconductor_face": "(001)", "contact": "ZrRu", "contact_structure": "relaxed from COD 1539013", "contact_space_group": "Pm-3m", "spin": "none, so any magnetic order is left out", "terminating_element": null, "segregated_element": null, "method": "Periodic cells of alternating semiconductor and contact, each with two interfaces and its own orientation of the contact, which takes the strain. The learned potential PET-MAD chose each cell's endings and arrangement. Our DFT code then relaxed all but the semiconductor's middle in r²SCAN (PAW, 480 eV). A barrier joins r²SCAN's Fermi level to the bulk's HSE06 band edges through the electrostatic potential in that middle, with spin–orbit coupling in the valence edge. It and the interface energy are means of the cell's two interfaces. The interface energy is against the bulk semiconductor and the strained contact, whose strain energy is the learned potential's, at the chemical potentials given, which are in the middle of any range that is left free, and against the pure element for any added atoms. That with no reservoir has each cell at the potentials that favour it least, of those that the two crystals allow. A relaxation has settled once its forces are under 0.12 eV/Å and the next step promises under 0.03 eV, or once they are under 0.35 eV/Å and two steps have gained under 0.03 eV.", "check_against_measurements": {"summary": "This method failed its comparison with measurements on such contacts. Against 47 published barriers of cleanly laid contacts on III–V crystals, nearly all pure metals and two on an antimony-covered face, it was 0.30 eV off (root mean square), and 0.19 eV too low on average. The difference between two contacts on one crystal was 0.22 eV off, which is worse than the 0.17 eV of predicting none, though the difference between two semiconductors under one metal did beat that. These compounds, the ordered alloys and interface energies are unchecked. So these values are this method's, and aren't known to be a real contact's.", "properties": {}}, "notes": ["arsenic's chemical potential is against its layers as r²SCAN relaxed them, which lie much further apart than in grey arsenic", "every interface is clean and at 0 K; the search lets the outer 3 to 4 Å of each crystal mix, which for a reactive metal can take up most or all of the contact, as that may be only 11 Å thick", "the search is short and can miss the lowest arrangement, and the barriers have no image lowering or band bending", "the k-mesh is shifted to leave out the zone's centre, so states at a band's very edge aren't sampled; a negative barrier means that the Fermi level lies in the band, and its size is rough", "VASP supplied the band edges' small steps from the k-mesh to the true extrema, and the spin–orbit shift"], "caution": "Some of these results are doubtful; see the notes after them.", "electron_barrier_eV": 0.74, "hole_barrier_eV": 1.26, "hse06_band_gap_eV": 1.99, "interface_energy_J_per_m2": 1.02, "interface_energy_with_no_reservoir_J_per_m2": 1.65, "values_are": "means over the cells", "cells_without_a_result": 0, "barrier_standard_error_eV": 0.07, "barrier_standard_error_is": "from the 0.14 eV by which such a contact's cells usually scatter", "chemical_potentials_against_the_elements_eV": {"Al": -0.63, "As": -0.63, "Zr": -0.73, "Ru": -0.73}, "cells": [{"contact_face": "(100)", "contact_strains_percent": [-2.6, -2.6], "area_angstrom2": 80.6, "formula": "Al39As45Ru32Zr41", "electron_barrier_eV": 0.82, "hole_barrier_eV": 1.18, "interface_energy_J_per_m2": 0.66, "k_mesh": [4, 4, 1], "largest_force_eV_per_angstrom": 0.032, "relaxation_settled": true, "thickest_mixed_layer_angstrom": 1.0, "contact_atoms": 73, "contact_atoms_over_3.6_angstrom_from_the_semiconductors": 56, "structure_from_the_learned_potential": {"lattice_angstrom": [[4.014, 8.028, 0.0], [-8.028, 4.014, 0.0], [0.002, 2.01, 40.22]], "species": ["Ru", "Ru", "Ru", "Ru", "Ru", "Ru", "Ru", "Ru", "Zr", "Zr", "Zr", "Zr", "Zr", "Zr", "Zr", "Zr", "As", "As", "As", "As", "As", "Zr", "Al", "Al", "Al", "Al", "As", "As", "As", "As", "As", "Al", "Al", "Al", "Al", "Al", "As", "As", "As", "As", "As", "Al", "Al", "Al", "Al", "Al", "As", "As", "As", "As", "As", "Al", "Al", "Al", "Al", "Al", "As", "As", "As", "As", "As", "Al", "Al", "Al", "Al", "Al", "As", "As", "As", "As", "As", "Al", "Al", "Al", "Al", "Al", "As", "As", "As", "As", "As", "Al", "Al", "Al", "Al", "Al", "As", "As", "As", "As", "As", "Al", "Al", "Al", "Al", "Al", "As", "As", "As", "As", "As", "Zr", "Zr", "Zr", "Zr", "Zr", "Zr", "Zr", "Zr", "Ru", "Ru", "Ru", "Ru", "Ru", "Ru", "Ru", "Ru", "Zr", "Zr", "Zr", "Zr", "Zr", "Zr", "Zr", "Zr", "Ru", "Ru", "Ru", "Ru", "Ru", "Ru", "Ru", "Ru", "Zr", "Zr", "Zr", "Zr", "Zr", "Zr", "Zr", "Zr", "Ru", "Ru", "Ru", "Ru", "Ru", "Ru", "Ru", "Ru", "Zr", "Zr", "Zr", "Zr", "Zr", "Zr", "Zr", "Zr"], "cartesian_positions_angstrom": [[0.99, 3.042, -15.193], [-0.991, 9.006, -15.194], [2.97, 6.996, -15.171], [-2.968, 5.051, -15.171], [0.001, 6.025, -15.151], [-2.005, 2.01, -15.094], [-4.014, 8.031, -15.033], [-6.019, 4.018, -15.023], [-0.67, 3.905, -13.4], [0.666, 8.14, -13.399], [-0.258, 0.599, -13.342], [2.22, 5.307, -13.348], [-2.221, 6.742, -13.35], [-2.546, 9.905, -13.344], [-5.482, 6.158, -13.342], [-3.758, 3.424, -13.341], [-0.0, 6.021, -11.565], [0.473, 2.367, -11.411], [-0.472, 9.682, -11.411], [-4.25, 10.49, -11.32], [-3.777, 5.57, -11.318], [-2.005, 2.004, -10.536], [1.844, 6.082, -9.886], [-1.842, 5.957, -9.884], [-5.742, 6.028, -9.865], [-2.287, 10.026, -9.865], [1.94, 8.146, -8.572], [-1.94, 3.893, -8.571], [-5.967, 8.059, -8.511], [-2.06, 7.996, -8.511], [-6.022, 4.014, -8.502], [3.967, 8.048, -7.123], [-3.968, 3.993, -7.124], [-0.023, 8.059, -7.103], [0.024, 3.982, -7.101], [-4.013, 8.027, -7.036], [0.001, 10.043, -5.677], [-4.015, 5.994, -5.684], [-4.012, 10.06, -5.684], [-0.001, 1.996, -5.676], [-0.0, 6.02, -5.713], [2.007, 6.021, -4.257], [-2.007, 2.007, -4.257], [-2.007, 6.021, -4.257], [-2.007, 10.034, -4.257], [-6.021, 6.021, -4.257], [2.007, 8.028, -2.838], [-2.007, 4.014, -2.838], [-2.007, 8.028, -2.838], [-6.021, 4.014, -2.838], [2.007, 4.014, -2.838], [-4.014, 8.028, -1.419], [4.014, 8.028, -1.419], [0.0, 4.014, -1.419], [0.0, 8.028, -1.419], [-4.014, 4.014, -1.419], [-4.014, 10.034, 0.0], [0.0, 2.007, 0.0], [0.0, 6.021, 0.0], [-4.014, 2.007, 0.0], [-4.014, 6.021, 0.0], [-2.007, 6.021, 1.419], [-2.007, 10.034, 1.419], [-6.021, 6.021, 1.419], [2.007, 6.021, 1.419], [-2.007, 2.007, 1.419], [-2.007, 8.028, 2.838], [-6.021, 4.014, 2.838], [2.007, 4.014, 2.838], [2.007, 8.028, 2.838], [-2.007, 4.014, 2.838], [0.0, 4.014, 4.257], [0.0, 8.028, 4.257], [-4.014, 4.014, 4.257], [-4.014, 8.028, 4.257], [0.0, 0.0, 4.257], [-0.007, 6.019, 5.681], [-4.007, 2.008, 5.681], [-4.0, 6.017, 5.683], [-4.014, 10.034, 5.71], [-0.014, 2.009, 5.684], [-6.02, 6.021, 7.057], [1.982, 6.004, 7.102], [-1.982, 10.053, 7.102], [-1.998, 6.036, 7.109], [-2.017, 1.993, 7.11], [-2.006, 4.014, 8.516], [-5.987, 7.99, 8.514], [-6.051, 4.052, 8.516], [-1.942, 8.057, 8.545], [1.947, 7.998, 8.546], [0.021, 3.882, 9.893], [-4.031, 4.151, 9.896], [-3.965, 8.157, 9.909], [-4.058, 11.921, 9.913], [0.002, 8.03, 10.068], [-3.671, 6.181, 11.319], [-0.346, 1.855, 11.32], [-4.278, 2.207, 11.335], [0.257, 5.82, 11.336], [-4.016, 10.036, 11.545], [-4.713, 7.808, 13.358], [-7.331, 4.243, 13.358], [-1.468, 6.248, 13.358], [-2.549, 1.793, 13.359], [0.162, 3.499, 13.361], [-4.182, 4.543, 13.364], [1.886, 6.67, 13.379], [-1.887, 9.4, 13.381], [-2.005, 4.02, 15.034], [-6.018, 6.026, 15.046], [0.003, 8.033, 15.052], [-4.012, 10.042, 15.158], [-3.046, 7.064, 15.188], [-0.967, 0.975, 15.188], [1.043, 5.041, 15.192], [-5.049, 2.995, 15.194], [-2.986, 1.995, 16.768], [1.999, 7.002, 16.793], [-7.047, 4.039, 16.794], [-1.991, 9.064, 16.794], [-1.018, 6.044, 16.767], [0.016, 3.039, 16.774], [-4.985, 8.014, 16.795], [-4.021, 4.999, 16.773], [-2.003, 4.018, 18.426], [-1.001, 1.011, 18.464], [-6.017, 6.025, 18.45], [-5.011, 3.018, 18.465], [0.004, 8.032, 18.435], [1.005, 5.019, 18.464], [-4.01, 10.039, 18.474], [-3.006, 7.025, 18.464], [-3.004, 2.014, 20.098], [2.014, 7.029, 20.113], [-7.017, 4.022, 20.124], [-2.002, 9.038, 20.114], [-0.998, 6.026, 20.098], [0.006, 3.016, 20.113], [-5.012, 8.031, 20.124], [-4.007, 5.023, 20.112], [-2.002, 4.019, 21.77], [-0.996, 1.011, 21.763], [-6.016, 6.026, 21.799], [-5.015, 3.02, 21.76], [0.005, 8.033, 21.751], [1.009, 5.018, 21.759], [-4.01, 10.04, 21.793], [-3.009, 7.027, 21.763], [-3.033, 2.024, 23.417], [2.034, 7.056, 23.437], [-6.995, 4.011, 23.459], [-2.024, 9.014, 23.437], [-0.97, 6.018, 23.416], [-0.009, 2.996, 23.455], [-5.035, 8.044, 23.46], [-3.993, 5.046, 23.454]]}, "structure_relaxed_in_r2scan": {"lattice_angstrom": [[4.014, 8.028, 0.0], [-8.028, 4.014, 0.0], [0.001, 2.01, 40.236]], "species": ["Ru", "Ru", "Ru", "Ru", "Ru", "Ru", "Ru", "Ru", "Zr", "Zr", "Zr", "Zr", "Zr", "Zr", "Zr", "Zr", "As", "As", "As", "As", "As", "Zr", "Al", "Al", "Al", "Al", "As", "As", "As", "As", "As", "Al", "Al", "Al", "Al", "Al", "As", "As", "As", "As", "As", "Al", "Al", "Al", "Al", "Al", "As", "As", "As", "As", "As", "Al", "Al", "Al", "Al", "Al", "As", "As", "As", "As", "As", "Al", "Al", "Al", "Al", "Al", "As", "As", "As", "As", "As", "Al", "Al", "Al", "Al", "Al", "As", "As", "As", "As", "As", "Al", "Al", "Al", "Al", "Al", "As", "As", "As", "As", "As", "Al", "Al", "Al", "Al", "Al", "As", "As", "As", "As", "As", "Zr", "Zr", "Zr", "Zr", "Zr", "Zr", "Zr", "Zr", "Ru", "Ru", "Ru", "Ru", "Ru", "Ru", "Ru", "Ru", "Zr", "Zr", "Zr", "Zr", "Zr", "Zr", "Zr", "Zr", "Ru", "Ru", "Ru", "Ru", "Ru", "Ru", "Ru", "Ru", "Zr", "Zr", "Zr", "Zr", "Zr", "Zr", "Zr", "Zr", "Ru", "Ru", "Ru", "Ru", "Ru", "Ru", "Ru", "Ru", "Zr", "Zr", "Zr", "Zr", "Zr", "Zr", "Zr", "Zr"], "cartesian_positions_angstrom": [[0.983, 3.049, -15.164], [-0.982, 8.996, -15.164], [2.97, 6.988, -15.141], [-2.969, 5.056, -15.141], [0.0, 6.022, -15.145], [-2.006, 2.008, -15.121], [-4.013, 8.029, -15.044], [-6.02, 4.015, -15.025], [-0.776, 3.913, -13.419], [0.776, 8.131, -13.419], [-0.19, 0.703, -13.389], [2.094, 5.249, -13.358], [-2.093, 6.796, -13.358], [-2.711, 9.916, -13.411], [-5.316, 6.142, -13.412], [-3.823, 3.313, -13.389], [0.0, 6.021, -11.54], [0.453, 2.426, -11.415], [-0.454, 9.617, -11.415], [-4.282, 10.51, -11.337], [-3.745, 5.546, -11.337], [-2.007, 2.006, -10.5], [1.856, 6.088, -9.871], [-1.855, 5.954, -9.871], [-5.737, 6.036, -9.906], [-2.29, 10.02, -9.906], [1.932, 8.138, -8.534], [-1.932, 3.903, -8.534], [-5.96, 8.054, -8.506], [-2.068, 8.002, -8.506], [-6.021, 4.014, -8.528], [3.984, 8.052, -7.132], [-3.984, 3.989, -7.133], [-0.043, 8.06, -7.095], [0.043, 3.982, -7.095], [-4.014, 8.028, -7.036], [-0.003, 10.046, -5.668], [-4.017, 5.991, -5.678], [-4.011, 10.064, -5.678], [0.003, 1.996, -5.668], [-0.0, 6.021, -5.696], [2.007, 6.021, -4.257], [-2.007, 2.007, -4.257], [-2.007, 6.021, -4.257], [-2.007, 10.034, -4.257], [-6.021, 6.021, -4.257], [2.007, 8.028, -2.838], [-2.007, 4.014, -2.838], [-2.007, 8.028, -2.838], [-6.021, 4.014, -2.838], [2.007, 4.014, -2.838], [-4.014, 8.028, -1.419], [4.014, 8.028, -1.419], [0.0, 4.014, -1.419], [0.0, 8.028, -1.419], [-4.014, 4.014, -1.419], [-4.014, 10.034, 0.0], [0.0, 2.007, 0.0], [0.0, 6.021, 0.0], [-4.014, 2.007, 0.0], [-4.014, 6.021, 0.0], [-2.007, 6.021, 1.419], [-2.007, 10.034, 1.419], [-6.021, 6.021, 1.419], [2.007, 6.021, 1.419], [-2.007, 2.007, 1.419], [-2.007, 8.028, 2.838], [-6.021, 4.014, 2.838], [2.007, 4.014, 2.838], [2.007, 8.028, 2.838], [-2.007, 4.014, 2.838], [0.0, 4.014, 4.257], [0.0, 8.028, 4.257], [-4.014, 4.014, 4.257], [-4.014, 8.028, 4.257], [0.0, 0.0, 4.257], [-0.016, 6.014, 5.674], [-3.998, 2.014, 5.674], [-4.013, 6.014, 5.675], [-4.013, 10.034, 5.689], [-0.002, 2.013, 5.675], [-6.021, 6.021, 7.085], [1.984, 5.989, 7.092], [-1.984, 10.066, 7.092], [-2.015, 6.011, 7.109], [-1.999, 2.017, 7.109], [-2.007, 4.015, 8.557], [-6.006, 7.997, 8.534], [-6.035, 4.045, 8.534], [-1.976, 8.051, 8.482], [1.976, 8.004, 8.481], [0.017, 3.928, 9.97], [-4.031, 4.099, 9.971], [-3.961, 8.135, 9.9], [-4.066, 11.937, 9.9], [0.0, 8.027, 9.948], [-3.685, 6.189, 11.344], [-0.331, 1.841, 11.345], [-4.309, 2.066, 11.308], [0.297, 5.96, 11.309], [-4.013, 10.036, 11.527], [-4.798, 7.984, 13.407], [-7.243, 4.066, 13.407], [-1.258, 6.116, 13.481], [-2.754, 1.919, 13.48], [0.145, 3.172, 13.548], [-4.158, 4.865, 13.551], [1.918, 6.8, 13.415], [-1.917, 9.262, 13.415], [-2.006, 4.018, 15.112], [-6.02, 6.025, 15.143], [0.001, 8.031, 15.091], [-4.013, 10.038, 15.159], [-3.047, 7.052, 15.175], [-0.965, 0.983, 15.175], [1.033, 5.048, 15.163], [-5.045, 2.987, 15.163], [-2.978, 1.994, 16.805], [1.99, 7.009, 16.802], [-7.047, 4.02, 16.816], [-1.988, 9.054, 16.802], [-1.033, 6.041, 16.804], [0.024, 3.043, 16.83], [-4.992, 8.029, 16.816], [-4.036, 4.992, 16.831], [-2.006, 4.018, 18.474], [-1.001, 1.007, 18.482], [-6.02, 6.025, 18.487], [-5.013, 3.011, 18.482], [0.001, 8.032, 18.468], [1.001, 5.025, 18.483], [-4.013, 10.038, 18.486], [-3.011, 7.029, 18.482], [-3.008, 2.012, 20.133], [2.008, 7.029, 20.132], [-7.023, 4.015, 20.145], [-2.006, 9.034, 20.132], [-1.004, 6.024, 20.133], [0.004, 3.013, 20.144], [-5.016, 8.034, 20.145], [-4.015, 5.023, 20.144], [-2.006, 4.018, 21.795], [-0.996, 1.006, 21.79], [-6.02, 6.025, 21.812], [-5.018, 3.02, 21.785], [0.001, 8.032, 21.78], [1.006, 5.016, 21.785], [-4.013, 10.038, 21.807], [-3.016, 7.03, 21.79], [-3.038, 2.024, 23.451], [2.024, 7.055, 23.464], [-6.993, 3.999, 23.489], [-2.022, 9.009, 23.464], [-0.974, 6.012, 23.451], [-0.011, 2.98, 23.484], [-5.047, 8.05, 23.489], [-4.001, 5.056, 23.484]]}}, {"contact_face": "(111)", "contact_strains_percent": [4.5, 0.6], "area_angstrom2": 96.7, "formula": "Al49As55Ru33Zr35", "electron_barrier_eV": 0.71, "hole_barrier_eV": 1.28, "interface_energy_J_per_m2": 1.09, "rough_electron_barriers_at_the_semiconductors_upper_and_lower_faces_from_the_field_in_its_middle_eV": [0.53, 0.89], "k_mesh": [4, 2, 1], "largest_force_eV_per_angstrom": 0.105, "relaxation_settled": true, "thickest_mixed_layer_angstrom": 0.0, "contact_atoms": 68, "contact_atoms_over_3.6_angstrom_from_the_semiconductors": 41, "structure_from_the_learned_potential": {"lattice_angstrom": [[-8.028, 0.0, 0.0], [-4.014, -12.041, 0.0], [-4.656, -5.518, 37.185]], "species": ["Ru", "Ru", "Ru", "Ru", "Ru", "Zr", "Zr", "Zr", "Zr", "Zr", "Ru", "Ru", "Ru", "Ru", "Ru", "Zr", "Zr", "Zr", "Zr", "Zr", "As", "As", "As", "As", "As", "As", "As", "Al", "Al", "Al", "Al", "Al", "Al", "As", "As", "As", "As", "As", "As", "Al", "Al", "Al", "Al", "Al", "Al", "As", "As", "As", "As", "As", "As", "Al", "Al", "Al", "Al", "Al", "Al", "As", "As", "As", "As", "As", "As", "Al", "Al", "Al", "Al", "Al", "Al", "As", "As", "As", "As", "As", "As", "Al", "Al", "Al", "Al", "Al", "Al", "As", "As", "As", "As", "As", "As", "Al", "Al", "Al", "Al", "Al", "Al", "As", "As", "As", "As", "As", "As", "Al", "Al", "Al", "Al", "Al", "Al", "As", "As", "As", "As", "As", "As", "Al", "Al", "Al", "Al", "Al", "Al", "As", "As", "As", "As", "As", "As", "Al", "Ru", "Ru", "Ru", "Zr", "Zr", "Zr", "Zr", "Zr", "Ru", "Ru", "Ru", "Ru", "Ru", "Zr", "Zr", "Zr", "Zr", "Zr", "Ru", "Ru", "Ru", "Ru", "Ru", "Zr", "Zr", "Zr", "Zr", "Zr", "Ru", "Ru", "Ru", "Ru", "Ru", "Zr", "Zr", "Zr", "Zr", "Zr", "Ru", "Ru", "Ru", "Ru", "Ru", "Zr", "Zr", "Zr", "Zr", "Zr"], "cartesian_positions_angstrom": [[-1.403, -3.335, -15.633], [-5.349, -5.674, -15.598], [-5.355, -0.879, -15.577], [-9.319, -8.06, -15.536], [-5.296, -10.602, -15.528], [-6.568, -8.084, -14.739], [-10.626, -10.527, -14.741], [-6.753, -3.306, -14.772], [-2.731, -5.722, -14.604], [-2.716, -0.918, -14.59], [-8.047, -5.598, -13.95], [-8.061, -1.119, -13.941], [-4.099, -3.255, -13.912], [-7.979, -10.355, -13.748], [-3.965, -8.353, -13.618], [-1.475, -3.394, -12.798], [-5.548, -0.942, -12.773], [-5.493, -5.538, -12.736], [-8.963, -7.794, -12.709], [-4.901, -11.016, -12.633], [-6.26, -8.699, -12.145], [-10.232, -10.148, -12.102], [-7.26, -11.966, -11.949], [-3.246, -6.577, -11.92], [-4.244, -3.146, -11.454], [-7.984, -5.392, -11.432], [-8.082, -1.432, -11.401], [-2.191, -2.034, -10.04], [-6.754, -10.028, -9.992], [-6.065, -2.071, -9.956], [-9.873, -6.08, -9.929], [-6.008, -5.952, -9.906], [-9.336, -10.052, -9.791], [-2.02, 0.003, -8.603], [-6.035, -8.03, -8.568], [-2.034, -4.029, -8.544], [-5.956, -0.046, -8.545], [-10.005, -8.051, -8.504], [-6.08, -4.003, -8.44], [-4.013, -12.04, -7.176], [-4.037, -8.038, -7.133], [-3.974, -0.021, -7.09], [-7.996, -8.002, -7.075], [-4.027, -4.011, -7.083], [-8.089, -4.008, -7.054], [-8.033, -6.012, -5.656], [-8.037, -1.978, -5.694], [-4.016, -6.034, -5.695], [-4.003, -2.016, -5.666], [-8.019, -10.036, -5.687], [-4.014, -10.046, -5.718], [-6.021, -10.034, -4.257], [-6.021, -6.021, -4.257], [-10.034, -10.034, -4.257], [-2.007, -6.021, -4.257], [-2.007, -2.007, -4.257], [-6.021, -2.007, -4.257], [-6.021, -8.028, -2.838], [-6.021, -4.014, -2.838], [-10.034, -8.028, -2.838], [-2.007, -4.014, -2.838], [-2.007, 0.0, -2.838], [-6.021, 0.0, -2.838], [-4.014, -12.041, -1.419], [-4.014, -8.028, -1.419], [-8.028, -12.041, -1.419], [-8.028, -8.028, -1.419], [-8.028, -4.014, -1.419], [-4.014, -4.014, -1.419], [-4.014, -10.034, 0.0], [-4.014, -6.021, 0.0], [-8.028, -10.034, 0.0], [-8.028, -6.021, 0.0], [-8.028, -2.007, 0.0], [-4.014, -2.007, 0.0], [-6.021, -2.007, 1.419], [-10.034, -10.034, 1.419], [-2.007, -2.007, 1.419], [-6.021, -10.034, 1.419], [-6.021, -6.021, 1.419], [-2.007, -6.021, 1.419], [-10.034, -12.041, 2.838], [-10.034, -8.028, 2.838], [-6.021, -12.041, 2.838], [-6.021, -8.028, 2.838], [-6.021, -4.014, 2.838], [-2.007, -4.014, 2.838], [-4.014, -4.014, 4.257], [-8.028, -12.041, 4.257], [-8.028, -4.014, 4.257], [-4.014, -12.041, 4.257], [-4.014, -8.028, 4.257], [-8.028, -8.028, 4.257], [-4.046, -2.003, 5.719], [-7.999, -10.038, 5.703], [-8.02, -1.997, 5.657], [-3.986, -10.031, 5.702], [-4.046, -6.026, 5.719], [-8.019, -6.032, 5.657], [-10.011, -6.01, 7.048], [-1.984, -2.019, 7.05], [-10.002, -10.005, 7.116], [-5.987, -10.062, 7.117], [-6.075, -6.094, 7.135], [-6.075, -1.934, 7.134], [-6.284, -4.013, 8.469], [-2.033, -4.016, 8.481], [-1.891, -0.066, 8.506], [-9.913, -7.962, 8.506], [-10.031, -11.956, 8.632], [-6.012, -8.112, 8.635], [-4.209, -4.008, 9.645], [-3.895, -0.162, 9.887], [-3.889, -7.853, 9.889], [-8.158, -4.005, 10.112], [-8.02, -8.147, 10.13], [-4.012, -11.913, 10.129], [-4.171, -2.149, 11.309], [-4.177, -5.869, 11.309], [-7.108, -10.749, 11.726], [-11.121, -9.316, 11.728], [-7.567, -6.293, 11.752], [-7.567, -1.73, 11.753], [-2.637, -4.011, 11.839], [-4.593, -11.258, 12.499], [-8.604, -8.806, 12.5], [-8.405, -4.014, 12.536], [-5.797, -8.696, 13.099], [-5.64, -4.003, 13.11], [-9.81, -11.367, 13.101], [-10.056, -6.484, 13.178], [-2.03, -1.536, 13.175], [-7.251, -6.39, 14.189], [-7.252, -1.622, 14.19], [-7.211, -11.159, 14.189], [-3.195, -8.901, 14.192], [-3.154, -4.01, 14.346], [-4.541, -11.22, 15.113], [-8.554, -8.838, 15.112], [-4.58, -6.408, 15.089], [-4.578, -1.602, 15.092], [-8.546, -4.005, 15.162], [-1.904, -1.555, 16.008], [-9.9, -11.269, 15.965], [-5.888, -8.792, 15.956], [-9.93, -6.461, 16.007], [-5.902, -4.004, 15.972], [-7.258, -6.414, 16.96], [-3.246, -4.0, 16.967], [-7.256, -1.591, 16.966], [-7.254, -11.241, 16.958], [-3.24, -8.817, 16.958], [-8.603, -4.001, 17.889], [-4.599, -1.609, 17.857], [-4.588, -11.223, 17.863], [-8.602, -8.842, 17.87], [-4.606, -6.4, 17.833], [-5.962, -8.818, 18.784], [-9.95, -6.392, 18.8], [-5.945, -3.987, 18.814], [-1.934, -1.606, 18.809], [-9.947, -11.25, 18.806], [-7.31, -6.403, 19.746], [-3.277, -3.984, 19.741], [-7.278, -1.608, 19.744], [-7.314, -11.262, 19.734], [-3.302, -8.805, 19.712], [-4.667, -11.227, 20.587], [-8.649, -8.818, 20.607], [-4.667, -6.412, 20.591], [-8.602, -3.993, 20.715], [-4.591, -1.598, 20.728]]}, "structure_relaxed_in_r2scan": {"lattice_angstrom": [[-8.028, 0.0, 0.0], [-4.014, -12.041, 0.0], [-4.673, -5.525, 37.16]], "species": ["Ru", "Ru", "Ru", "Ru", "Ru", "Zr", "Zr", "Zr", "Zr", "Zr", "Ru", "Ru", "Ru", "Ru", "Ru", "Zr", "Zr", "Zr", "Zr", "Zr", "As", "As", "As", "As", "As", "As", "As", "Al", "Al", "Al", "Al", "Al", "Al", "As", "As", "As", "As", "As", "As", "Al", "Al", "Al", "Al", "Al", "Al", "As", "As", "As", "As", "As", "As", "Al", "Al", "Al", "Al", "Al", "Al", "As", "As", "As", "As", "As", "As", "Al", "Al", "Al", "Al", "Al", "Al", "As", "As", "As", "As", "As", "As", "Al", "Al", "Al", "Al", "Al", "Al", "As", "As", "As", "As", "As", "As", "Al", "Al", "Al", "Al", "Al", "Al", "As", "As", "As", "As", "As", "As", "Al", "Al", "Al", "Al", "Al", "Al", "As", "As", "As", "As", "As", "As", "Al", "Al", "Al", "Al", "Al", "Al", "As", "As", "As", "As", "As", "As", "Al", "Ru", "Ru", "Ru", "Zr", "Zr", "Zr", "Zr", "Zr", "Ru", "Ru", "Ru", "Ru", "Ru", "Zr", "Zr", "Zr", "Zr", "Zr", "Ru", "Ru", "Ru", "Ru", "Ru", "Zr", "Zr", "Zr", "Zr", "Zr", "Ru", "Ru", "Ru", "Ru", "Ru", "Zr", "Zr", "Zr", "Zr", "Zr", "Ru", "Ru", "Ru", "Ru", "Ru", "Zr", "Zr", "Zr", "Zr", "Zr"], "cartesian_positions_angstrom": [[-1.398, -3.324, -15.636], [-5.354, -5.656, -15.607], [-5.351, -0.888, -15.588], [-9.297, -8.066, -15.535], [-5.274, -10.575, -15.551], [-6.561, -8.056, -14.744], [-10.609, -10.558, -14.75], [-6.749, -3.296, -14.769], [-2.732, -5.716, -14.593], [-2.723, -0.924, -14.587], [-8.039, -5.555, -13.941], [-8.063, -1.141, -13.947], [-4.074, -3.254, -13.914], [-7.916, -10.283, -13.731], [-3.91, -8.44, -13.573], [-1.45, -3.396, -12.806], [-5.538, -0.932, -12.791], [-5.486, -5.5, -12.727], [-8.936, -7.802, -12.68], [-4.905, -11.031, -12.647], [-6.229, -8.669, -12.138], [-10.28, -10.12, -12.112], [-7.269, -11.941, -11.92], [-3.25, -6.604, -11.923], [-4.223, -3.147, -11.456], [-7.986, -5.415, -11.418], [-8.067, -1.381, -11.4], [-2.186, -2.0, -10.053], [-6.771, -10.022, -9.984], [-6.055, -2.096, -9.946], [-9.875, -6.066, -9.924], [-5.976, -6.024, -9.901], [-9.345, -10.038, -9.796], [-2.043, 0.009, -8.584], [-6.023, -8.063, -8.54], [-2.046, -4.014, -8.551], [-5.968, -0.045, -8.55], [-10.014, -8.044, -8.497], [-6.084, -4.034, -8.448], [-4.022, -12.041, -7.178], [-4.029, -8.038, -7.117], [-3.991, -0.025, -7.085], [-8.001, -8.003, -7.076], [-4.031, -4.016, -7.082], [-8.097, -4.013, -7.06], [-8.034, -6.014, -5.65], [-8.037, -1.978, -5.689], [-4.017, -6.034, -5.68], [-4.01, -2.019, -5.657], [-8.025, -10.036, -5.677], [-4.012, -10.051, -5.703], [-6.021, -10.034, -4.257], [-6.021, -6.021, -4.257], [-10.034, -10.034, -4.257], [-2.007, -6.021, -4.257], [-2.007, -2.007, -4.257], [-6.021, -2.007, -4.257], [-6.021, -8.028, -2.838], [-6.021, -4.014, -2.838], [-10.034, -8.028, -2.838], [-2.007, -4.014, -2.838], [-2.007, 0.0, -2.838], [-6.021, 0.0, -2.838], [-4.014, -12.041, -1.419], [-4.014, -8.028, -1.419], [-8.028, -12.041, -1.419], [-8.028, -8.028, -1.419], [-8.028, -4.014, -1.419], [-4.014, -4.014, -1.419], [-4.014, -10.034, 0.0], [-4.014, -6.021, 0.0], [-8.028, -10.034, 0.0], [-8.028, -6.021, 0.0], [-8.028, -2.007, 0.0], [-4.014, -2.007, 0.0], [-6.021, -2.007, 1.419], [-10.034, -10.034, 1.419], [-2.007, -2.007, 1.419], [-6.021, -10.034, 1.419], [-6.021, -6.021, 1.419], [-2.007, -6.021, 1.419], [-10.034, -12.041, 2.838], [-10.034, -8.028, 2.838], [-6.021, -12.041, 2.838], [-6.021, -8.028, 2.838], [-6.021, -4.014, 2.838], [-2.007, -4.014, 2.838], [-4.014, -4.014, 4.257], [-8.028, -12.041, 4.257], [-8.028, -4.014, 4.257], [-4.014, -12.041, 4.257], [-4.014, -8.028, 4.257], [-8.028, -8.028, 4.257], [-4.038, -2.001, 5.709], [-7.997, -10.04, 5.692], [-8.009, -1.995, 5.647], [-3.984, -10.029, 5.692], [-4.04, -6.026, 5.708], [-8.009, -6.032, 5.646], [-10.0, -6.011, 7.045], [-1.972, -2.019, 7.047], [-10.0, -10.015, 7.118], [-5.985, -10.056, 7.118], [-6.065, -6.092, 7.139], [-6.064, -1.938, 7.139], [-6.248, -4.014, 8.466], [-1.982, -4.016, 8.459], [-1.877, -0.056, 8.497], [-9.906, -7.974, 8.495], [-10.031, -11.962, 8.634], [-6.017, -8.109, 8.634], [-4.152, -4.019, 9.627], [-3.881, -0.169, 9.871], [-3.881, -7.856, 9.872], [-8.112, -4.019, 10.109], [-8.03, -8.1, 10.136], [-4.016, -11.973, 10.14], [-4.148, -2.151, 11.261], [-4.148, -5.879, 11.269], [-7.126, -10.762, 11.758], [-11.139, -9.313, 11.753], [-7.57, -6.279, 11.764], [-7.57, -1.752, 11.767], [-2.648, -4.013, 11.882], [-4.639, -11.223, 12.473], [-8.647, -8.845, 12.469], [-8.404, -4.016, 12.514], [-5.791, -8.668, 13.135], [-5.625, -3.994, 13.127], [-9.809, -11.393, 13.148], [-10.12, -6.494, 13.188], [-2.1, -1.528, 13.186], [-7.252, -6.4, 14.194], [-7.254, -1.621, 14.199], [-7.223, -11.191, 14.213], [-3.206, -8.875, 14.207], [-3.201, -4.001, 14.373], [-4.554, -11.234, 15.136], [-8.56, -8.822, 15.135], [-4.594, -6.383, 15.126], [-4.593, -1.625, 15.15], [-8.57, -4.004, 15.164], [-1.902, -1.563, 16.03], [-9.909, -11.255, 15.966], [-5.891, -8.803, 15.954], [-9.926, -6.448, 16.019], [-5.91, -4.008, 16.015], [-7.27, -6.395, 16.974], [-3.252, -3.998, 17.002], [-7.274, -1.603, 16.978], [-7.261, -11.248, 16.98], [-3.241, -8.814, 16.962], [-8.604, -3.998, 17.896], [-4.599, -1.599, 17.884], [-4.597, -11.219, 17.85], [-8.608, -8.839, 17.85], [-4.602, -6.405, 17.841], [-5.97, -8.826, 18.774], [-9.953, -6.393, 18.802], [-5.948, -3.979, 18.829], [-1.94, -1.617, 18.828], [-9.961, -11.25, 18.797], [-7.321, -6.408, 19.725], [-3.268, -3.994, 19.714], [-7.279, -1.605, 19.718], [-7.325, -11.25, 19.727], [-3.306, -8.823, 19.667], [-4.682, -11.229, 20.566], [-8.652, -8.827, 20.586], [-4.678, -6.419, 20.564], [-8.595, -4.003, 20.719], [-4.583, -1.589, 20.729]]}}, {"contact_face": "(110)", "contact_strains_percent": [6.7, 0.6], "area_angstrom2": 96.7, "formula": "Al49As53Ru33Zr38", "electron_barrier_eV": 0.6, "hole_barrier_eV": 1.4, "interface_energy_J_per_m2": 1.2, "rough_electron_barriers_at_the_semiconductors_upper_and_lower_faces_from_the_field_in_its_middle_eV": [0.7, 0.5], "k_mesh": [4, 2, 1], "largest_force_eV_per_angstrom": 0.116, "relaxation_settled": true, "thickest_mixed_layer_angstrom": 2.5, "contact_atoms": 71, "contact_atoms_over_3.6_angstrom_from_the_semiconductors": 40, "structure_from_the_learned_potential": {"lattice_angstrom": [[8.028, 0.0, 0.0], [0.0, 12.041, 0.0], [2.937, -1.466, 36.859]], "species": ["Ru", "Zr", "Ru", "Zr", "Ru", "Zr", "Zr", "Zr", "Ru", "Zr", "Ru", "Ru", "Ru", "Zr", "Zr", "As", "As", "Ru", "Zr", "Zr", "Zr", "As", "Ru", "As", "As", "As", "Al", "Zr", "Zr", "Al", "Al", "Al", "Al", "Al", "As", "As", "As", "As", "As", "As", "Al", "Al", "Al", "Al", "Al", "Al", "As", "As", "As", "As", "As", "As", "Al", "Al", "Al", "Al", "Al", "Al", "As", "As", "As", "As", "As", "As", "Al", "Al", "Al", "Al", "Al", "Al", "As", "As", "As", "As", "As", "As", "Al", "Al", "Al", "Al", "Al", "Al", "As", "As", "As", "As", "As", "As", "Al", "Al", "Al", "Al", "Al", "Al", "As", "As", "As", "As", "As", "As", "Al", "Al", "Al", "Al", "Al", "Al", "As", "As", "As", "As", "As", "As", "Al", "Al", "Al", "Al", "Zr", "Al", "Al", "As", "As", "As", "As", "Al", "As", "Zr", "Zr", "Zr", "Ru", "Zr", "Ru", "Zr", "Ru", "Ru", "Zr", "Ru", "Ru", "Ru", "Ru", "Ru", "Ru", "Ru", "Zr", "Ru", "Zr", "Zr", "Zr", "Zr", "Zr", "Zr", "Zr", "Zr", "Zr", "Zr", "Zr", "Ru", "Ru", "Ru", "Ru", "Ru", "Ru", "Zr", "Zr", "Zr", "Zr", "Zr", "Zr", "Ru", "Ru", "Ru", "Ru", "Ru", "Ru"], "cartesian_positions_angstrom": [[2.357, 8.579, -14.894], [7.719, 1.466, -14.916], [2.397, 2.312, -14.902], [2.38, 11.422, -14.845], [7.793, 4.344, -14.831], [4.934, 3.44, -14.729], [5.031, 9.574, -14.644], [2.396, 5.677, -14.676], [5.058, 6.539, -14.744], [7.772, 7.64, -14.554], [7.701, 10.579, -14.816], [5.101, 0.462, -14.79], [1.039, 0.483, -12.778], [1.518, 3.281, -12.689], [6.669, 5.172, -12.623], [5.639, 7.7, -12.508], [0.73, 9.858, -12.636], [6.55, 2.296, -12.575], [2.894, 8.278, -12.395], [3.813, 1.018, -12.489], [6.581, 11.498, -12.386], [4.376, 3.529, -11.943], [3.943, 5.838, -12.006], [1.277, 5.969, -11.934], [4.215, 10.464, -11.452], [0.129, 1.616, -10.812], [1.987, 11.276, -10.828], [7.882, 7.952, -10.778], [0.042, 4.174, -10.119], [5.586, 1.913, -10.115], [5.599, 5.956, -10.076], [2.594, 2.072, -9.941], [2.715, 6.116, -9.836], [6.019, 10.045, -9.841], [1.965, 8.218, -8.778], [6.0, 7.947, -8.556], [5.95, 3.944, -8.501], [6.0, 0.037, -8.508], [2.0, 0.054, -8.526], [2.149, 4.09, -8.442], [3.897, 8.086, -7.208], [0.051, 8.008, -7.166], [3.999, 11.991, -7.126], [8.016, 0.005, -7.136], [0.012, 3.994, -7.032], [4.068, 4.015, -6.937], [4.01, 1.953, -5.668], [4.011, 6.099, -5.702], [4.006, 10.016, -5.695], [8.036, 1.981, -5.68], [8.033, 6.031, -5.7], [8.029, 10.021, -5.728], [6.021, 10.034, -4.257], [6.021, 2.007, -4.257], [6.021, 6.021, -4.257], [2.007, 10.034, -4.257], [2.007, 2.007, -4.257], [2.007, 6.021, -4.257], [6.021, 0.0, -2.838], [6.021, 4.014, -2.838], [6.021, 8.028, -2.838], [2.007, 12.041, -2.838], [2.007, 4.014, -2.838], [2.007, 8.028, -2.838], [0.0, 8.028, -1.419], [0.0, 0.0, -1.419], [0.0, 4.014, -1.419], [4.014, 8.028, -1.419], [4.014, 0.0, -1.419], [4.014, 4.014, -1.419], [0.0, 10.034, 0.0], [0.0, 2.007, 0.0], [0.0, 6.021, 0.0], [4.014, 10.034, 0.0], [4.014, 2.007, 0.0], [4.014, 6.021, 0.0], [2.007, 6.021, 1.419], [2.007, 10.034, 1.419], [2.007, 2.007, 1.419], [6.021, 6.021, 1.419], [6.021, 10.034, 1.419], [6.021, 2.007, 1.419], [2.007, 8.028, 2.838], [2.007, 0.0, 2.838], [2.007, 4.014, 2.838], [6.021, 8.028, 2.838], [6.021, 0.0, 2.838], [6.021, 4.014, 2.838], [4.014, 4.014, 4.257], [4.014, 8.028, 4.257], [4.014, 0.0, 4.257], [8.028, 4.014, 4.257], [8.028, 8.028, 4.257], [8.028, 0.0, 4.257], [4.026, 5.982, 5.708], [3.982, 10.07, 5.711], [4.029, 2.011, 5.705], [8.098, 6.005, 5.674], [8.008, 10.046, 5.688], [7.998, 2.009, 5.66], [6.093, 5.85, 7.039], [1.976, 2.084, 7.049], [6.006, 10.097, 7.106], [1.961, 10.083, 7.132], [2.033, 5.952, 7.167], [6.04, 2.0, 7.146], [5.924, 7.946, 8.23], [1.636, 0.112, 8.454], [2.152, 8.045, 8.507], [6.295, 3.931, 8.612], [1.98, 3.959, 8.641], [5.937, 0.037, 8.657], [7.964, 8.051, 9.485], [3.709, 0.108, 9.638], [4.159, 3.917, 9.72], [0.12, 3.69, 10.46], [5.241, 8.302, 10.756], [1.012, 0.844, 10.762], [2.327, 7.825, 10.996], [0.392, 6.152, 11.04], [7.393, 9.91, 11.071], [4.276, 5.919, 11.106], [3.522, 10.234, 11.168], [6.466, 0.309, 11.166], [3.924, 2.007, 11.305], [5.294, 4.029, 13.0], [7.946, 8.038, 13.014], [7.997, 2.1, 13.034], [0.044, 11.244, 13.095], [2.706, 0.07, 13.06], [7.888, 4.918, 13.126], [2.521, 5.904, 13.139], [2.651, 8.992, 13.176], [5.339, 1.106, 13.206], [5.398, 10.179, 13.194], [5.322, 7.038, 13.206], [2.67, 2.945, 13.264], [3.956, 5.011, 15.336], [1.275, 7.012, 15.32], [6.669, 9.05, 15.32], [6.633, 3.041, 15.362], [3.991, 11.091, 15.348], [1.303, 10.071, 15.294], [1.303, 1.046, 15.379], [6.637, 6.018, 15.319], [3.959, 8.024, 15.33], [3.97, 2.072, 15.42], [1.246, 4.001, 15.397], [6.716, 0.091, 15.398], [8.003, 2.062, 17.656], [7.983, 8.038, 17.56], [5.326, 4.075, 17.631], [2.635, 0.018, 17.599], [5.309, 10.046, 17.57], [2.614, 6.016, 17.61], [2.632, 3.055, 17.642], [2.614, 9.02, 17.578], [7.991, 5.046, 17.638], [5.324, 1.05, 17.628], [7.987, 11.048, 17.579], [5.304, 7.031, 17.601], [6.647, -0.0, 19.795], [6.682, 6.079, 19.871], [3.999, 2.078, 19.837], [1.268, 10.015, 19.79], [3.939, 8.015, 19.785], [1.306, 4.078, 19.944], [1.261, 1.033, 19.835], [1.303, 7.052, 19.947], [6.632, 3.071, 19.927], [3.979, 10.994, 19.786], [6.683, 9.045, 19.838], [3.954, 5.056, 19.939]]}, "structure_relaxed_in_r2scan": {"lattice_angstrom": [[8.028, 0.0, 0.0], [0.0, 12.041, 0.0], [2.908, -1.477, 36.844]], "species": ["Ru", "Zr", "Ru", "Zr", "Ru", "Zr", "Zr", "Zr", "Ru", "Zr", "Ru", "Ru", "Ru", "Zr", "Zr", "As", "As", "Ru", "Zr", "Zr", "Zr", "As", "Ru", "As", "As", "As", "Al", "Zr", "Zr", "Al", "Al", "Al", "Al", "Al", "As", "As", "As", "As", "As", "As", "Al", "Al", "Al", "Al", "Al", "Al", "As", "As", "As", "As", "As", "As", "Al", "Al", "Al", "Al", "Al", "Al", "As", "As", "As", "As", "As", "As", "Al", "Al", "Al", "Al", "Al", "Al", "As", "As", "As", "As", "As", "As", "Al", "Al", "Al", "Al", "Al", "Al", "As", "As", "As", "As", "As", "As", "Al", "Al", "Al", "Al", "Al", "Al", "As", "As", "As", "As", "As", "As", "Al", "Al", "Al", "Al", "Al", "Al", "As", "As", "As", "As", "As", "As", "Al", "Al", "Al", "Al", "Zr", "Al", "Al", "As", "As", "As", "As", "Al", "As", "Zr", "Zr", "Zr", "Ru", "Zr", "Ru", "Zr", "Ru", "Ru", "Zr", "Ru", "Ru", "Ru", "Ru", "Ru", "Ru", "Ru", "Zr", "Ru", "Zr", "Zr", "Zr", "Zr", "Zr", "Zr", "Zr", "Zr", "Zr", "Zr", "Zr", "Ru", "Ru", "Ru", "Ru", "Ru", "Ru", "Zr", "Zr", "Zr", "Zr", "Zr", "Zr", "Ru", "Ru", "Ru", "Ru", "Ru", "Ru"], "cartesian_positions_angstrom": [[2.394, 8.575, -14.944], [7.735, 1.485, -14.912], [2.418, 2.373, -14.93], [2.402, 11.4, -14.799], [7.833, 4.361, -14.847], [4.946, 3.444, -14.759], [5.057, 9.586, -14.649], [2.43, 5.651, -14.714], [5.088, 6.52, -14.766], [7.821, 7.648, -14.527], [7.698, 10.578, -14.843], [5.106, 0.46, -14.804], [1.086, 0.556, -12.76], [1.534, 3.29, -12.683], [6.672, 5.174, -12.647], [5.623, 7.694, -12.503], [0.692, 9.848, -12.639], [6.555, 2.327, -12.581], [2.887, 8.289, -12.438], [3.835, 1.01, -12.449], [6.617, 11.519, -12.37], [4.352, 3.536, -11.986], [3.935, 5.849, -12.005], [1.288, 6.0, -11.995], [4.213, 10.498, -11.449], [0.092, 1.654, -10.802], [1.973, 11.214, -10.843], [7.866, 7.946, -10.86], [0.044, 4.235, -10.145], [5.566, 1.929, -10.123], [5.553, 5.971, -10.074], [2.571, 2.034, -9.937], [2.651, 6.101, -9.835], [6.027, 10.045, -9.835], [1.95, 8.213, -8.748], [5.995, 7.94, -8.548], [5.966, 3.953, -8.492], [5.995, 0.044, -8.486], [2.001, 0.019, -8.525], [2.12, 4.055, -8.418], [3.891, 8.083, -7.217], [0.055, 7.998, -7.166], [3.994, 11.98, -7.118], [8.021, -0.009, -7.136], [0.014, 3.984, -7.008], [4.062, 4.024, -6.948], [4.01, 1.958, -5.664], [4.013, 6.1, -5.693], [4.008, 10.005, -5.678], [8.032, 1.966, -5.662], [8.028, 6.028, -5.68], [8.025, 10.011, -5.71], [6.021, 10.034, -4.257], [6.021, 2.007, -4.257], [6.021, 6.021, -4.257], [2.007, 10.034, -4.257], [2.007, 2.007, -4.257], [2.007, 6.021, -4.257], [6.021, 0.0, -2.838], [6.021, 4.014, -2.838], [6.021, 8.028, -2.838], [2.007, 12.041, -2.838], [2.007, 4.014, -2.838], [2.007, 8.028, -2.838], [0.0, 8.028, -1.419], [0.0, 0.0, -1.419], [0.0, 4.014, -1.419], [4.014, 8.028, -1.419], [4.014, 0.0, -1.419], [4.014, 4.014, -1.419], [0.0, 10.034, 0.0], [0.0, 2.007, 0.0], [0.0, 6.021, 0.0], [4.014, 10.034, 0.0], [4.014, 2.007, 0.0], [4.014, 6.021, 0.0], [2.007, 6.021, 1.419], [2.007, 10.034, 1.419], [2.007, 2.007, 1.419], [6.021, 6.021, 1.419], [6.021, 10.034, 1.419], [6.021, 2.007, 1.419], [2.007, 8.028, 2.838], [2.007, 0.0, 2.838], [2.007, 4.014, 2.838], [6.021, 8.028, 2.838], [6.021, 0.0, 2.838], [6.021, 4.014, 2.838], [4.014, 4.014, 4.257], [4.014, 8.028, 4.257], [4.014, 0.0, 4.257], [8.028, 4.014, 4.257], [8.028, 8.028, 4.257], [8.028, 0.0, 4.257], [4.02, 5.988, 5.693], [3.984, 10.067, 5.701], [4.031, 2.011, 5.688], [8.094, 6.005, 5.659], [8.011, 10.049, 5.682], [8.003, 2.009, 5.652], [6.088, 5.86, 7.039], [1.987, 2.077, 7.059], [6.005, 10.096, 7.116], [1.965, 10.092, 7.14], [2.023, 5.96, 7.166], [6.036, 1.995, 7.142], [5.908, 7.948, 8.235], [1.64, 0.117, 8.468], [2.153, 8.049, 8.503], [6.275, 3.94, 8.586], [1.964, 3.969, 8.628], [5.947, 0.035, 8.647], [7.97, 8.049, 9.472], [3.729, 0.092, 9.642], [4.147, 3.929, 9.728], [0.072, 3.71, 10.46], [5.263, 8.337, 10.775], [1.105, 1.03, 10.764], [2.342, 7.77, 10.995], [0.353, 6.143, 11.049], [7.441, 9.897, 11.1], [4.292, 5.936, 11.121], [3.544, 10.216, 11.198], [6.544, 0.278, 11.158], [3.946, 1.999, 11.304], [5.255, 4.029, 13.002], [7.945, 8.014, 13.033], [7.987, 2.119, 13.06], [0.094, 11.244, 13.151], [2.694, 0.043, 13.105], [7.827, 4.891, 13.166], [2.5, 5.862, 13.151], [2.594, 8.966, 13.199], [5.347, 1.101, 13.176], [5.435, 10.165, 13.219], [5.332, 7.086, 13.227], [2.652, 2.925, 13.273], [3.948, 4.993, 15.34], [1.276, 7.011, 15.352], [6.666, 9.032, 15.36], [6.62, 3.026, 15.365], [3.994, 11.101, 15.35], [1.3, 10.05, 15.314], [1.297, 1.044, 15.385], [6.624, 6.02, 15.325], [3.951, 8.014, 15.323], [3.964, 2.066, 15.422], [1.232, 4.014, 15.41], [6.715, 0.07, 15.406], [7.983, 2.047, 17.643], [7.985, 8.031, 17.571], [5.317, 4.066, 17.616], [2.632, 0.015, 17.595], [5.302, 10.03, 17.567], [2.618, 6.018, 17.61], [2.622, 3.044, 17.629], [2.62, 9.031, 17.575], [7.987, 5.044, 17.624], [5.308, 1.034, 17.608], [7.986, 11.043, 17.578], [5.294, 7.025, 17.594], [6.635, -0.027, 19.803], [6.685, 6.069, 19.848], [3.992, 2.071, 19.812], [1.258, 10.019, 19.791], [3.92, 8.019, 19.783], [1.306, 4.069, 19.933], [1.272, 1.018, 19.805], [1.297, 7.049, 19.904], [6.632, 3.069, 19.859], [3.988, 10.99, 19.771], [6.666, 9.03, 19.807], [3.946, 5.045, 19.886]]}}, {"contact_face": "(110)", "contact_strains_percent": [6.7, 0.6], "area_angstrom2": 96.7, "formula": "Al48As55Ru34Zr37", "electron_barrier_eV": 0.82, "hole_barrier_eV": 1.17, "interface_energy_J_per_m2": 1.12, "k_mesh": [6, 2, 1], "largest_force_eV_per_angstrom": 0.098, "relaxation_settled": true, "thickest_mixed_layer_angstrom": 0.5, "contact_atoms": 71, "contact_atoms_over_3.6_angstrom_from_the_semiconductors": 43, "structure_from_the_learned_potential": {"lattice_angstrom": [[4.014, 4.014, 0.0], [-12.041, 12.041, 0.0], [-1.549, 4.87, 37.767]], "species": ["Zr", "Zr", "Zr", "Zr", "Zr", "Ru", "Ru", "Ru", "Ru", "Ru", "Ru", "Zr", "Ru", "Ru", "Zr", "Ru", "Zr", "Zr", "Ru", "Zr", "Ru", "Zr", "Zr", "As", "As", "Zr", "As", "As", "As", "As", "Al", "Al", "Al", "Al", "Al", "Al", "As", "As", "As", "As", "As", "As", "Al", "Al", "Al", "Al", "Al", "Al", "As", "As", "As", "As", "As", "As", "Al", "Al", "Al", "Al", "Al", "Al", "As", "As", "As", "As", "As", "As", "Al", "Al", "Al", "Al", "Al", "Al", "As", "As", "As", "As", "As", "As", "Al", "Al", "Al", "Al", "Al", "Al", "As", "As", "As", "As", "As", "As", "Al", "Al", "Al", "Al", "Al", "Al", "As", "As", "As", "As", "As", "As", "Al", "Al", "Al", "Al", "Al", "Al", "As", "As", "As", "As", "As", "As", "Al", "Al", "Al", "Al", "Al", "Al", "As", "As", "As", "As", "As", "As", "Zr", "Zr", "Ru", "Ru", "Zr", "Zr", "Zr", "Zr", "Ru", "Ru", "Ru", "As", "Ru", "Ru", "Ru", "Ru", "Ru", "Ru", "Zr", "Zr", "Zr", "Zr", "Zr", "Zr", "Zr", "Zr", "Zr", "Zr", "Zr", "Zr", "Ru", "Ru", "Ru", "Ru", "Ru", "Ru", "Zr", "Zr", "Zr", "Zr", "Zr", "Zr", "Ru", "Ru", "Ru", "Ru", "Ru", "Ru"], "cartesian_positions_angstrom": [[-8.722, 13.053, -15.531], [-0.019, 1.6, -15.535], [-6.101, 7.51, -15.431], [-2.764, 6.869, -15.414], [0.609, 6.23, -15.327], [-4.052, 9.593, -15.403], [-7.382, 10.224, -15.411], [-10.699, 11.001, -15.441], [1.997, 3.606, -15.448], [-1.362, 4.214, -15.37], [-4.748, 4.831, -15.347], [-5.439, 12.299, -15.223], [-4.399, 7.29, -13.386], [-10.391, 13.361, -13.333], [-8.818, 10.978, -13.248], [-1.414, 1.794, -13.294], [-5.613, 9.695, -13.19], [-8.278, 15.294, -13.223], [-7.72, 7.897, -13.167], [0.37, 3.848, -13.153], [-1.325, 6.526, -13.112], [-3.076, 4.49, -13.066], [-2.345, 9.109, -13.028], [0.612, 6.124, -11.686], [-8.579, 13.249, -11.431], [-5.976, 12.507, -11.441], [-7.591, 9.696, -11.273], [-4.32, 6.092, -11.27], [0.016, 1.455, -11.265], [-3.98, 10.349, -11.14], [-10.41, 11.431, -10.881], [-1.958, 6.189, -10.531], [-1.903, 2.062, -9.802], [1.897, 2.05, -9.724], [-2.064, 10.072, -9.67], [-5.876, 9.952, -9.605], [-1.917, 4.224, -8.725], [-1.985, 7.904, -8.618], [-6.042, 12.173, -8.63], [-10.13, 12.006, -8.464], [1.977, 4.081, -8.429], [-5.974, 7.987, -8.257], [-3.941, 4.022, -7.244], [-8.021, 12.027, -7.181], [-0.074, 4.072, -7.09], [-4.101, 12.065, -7.068], [-3.888, 7.96, -7.014], [3.978, 3.992, -7.014], [-8.037, 10.063, -5.687], [-8.04, 13.998, -5.68], [-3.997, 5.941, -5.68], [-4.005, 10.026, -5.684], [-0.015, 2.038, -5.687], [0.013, 6.079, -5.71], [-6.021, 6.021, -4.257], [-6.021, 10.034, -4.257], [-2.007, 2.007, -4.257], [-2.007, 6.021, -4.257], [-10.034, 10.034, -4.257], [2.007, 2.007, -4.257], [-6.021, 8.028, -2.838], [-6.021, 12.041, -2.838], [-2.007, 4.014, -2.838], [-2.007, 8.028, -2.838], [-10.034, 12.041, -2.838], [2.007, 4.014, -2.838], [-4.014, 4.014, -1.419], [-4.014, 8.028, -1.419], [0.0, 0.0, -1.419], [0.0, 4.014, -1.419], [-8.028, 8.028, -1.419], [-8.028, 12.041, -1.419], [-4.014, 6.021, 0.0], [-4.014, 10.034, 0.0], [0.0, 2.007, 0.0], [0.0, 6.021, 0.0], [-8.028, 10.034, 0.0], [-8.028, 14.048, 0.0], [-2.007, 2.007, 1.419], [-2.007, 6.021, 1.419], [-10.034, 10.034, 1.419], [2.007, 2.007, 1.419], [-6.021, 6.021, 1.419], [-6.021, 10.034, 1.419], [-2.007, 4.014, 2.838], [-2.007, 8.028, 2.838], [-10.034, 12.041, 2.838], [2.007, 4.014, 2.838], [-6.021, 8.028, 2.838], [-6.021, 12.041, 2.838], [0.0, 0.0, 4.257], [0.0, 4.014, 4.257], [-8.028, 8.028, 4.257], [-8.028, 12.041, 4.257], [-4.014, 4.014, 4.257], [-4.014, 8.028, 4.257], [0.032, 1.998, 5.675], [-0.024, 6.011, 5.668], [-8.023, 10.039, 5.705], [-7.979, 14.046, 5.69], [-4.046, 6.035, 5.675], [-4.041, 10.036, 5.702], [2.007, 5.991, 7.034], [-2.042, 6.038, 7.078], [-9.987, 14.03, 7.076], [-6.044, 6.039, 7.105], [-6.036, 10.038, 7.147], [-10.005, 10.051, 7.15], [-2.079, 3.98, 8.405], [2.042, 3.988, 8.473], [-1.994, 8.049, 8.515], [-6.058, 8.025, 8.587], [-6.012, 12.057, 8.602], [-9.98, 12.076, 8.59], [-0.058, 3.977, 9.73], [-3.99, 7.966, 9.921], [0.015, 7.949, 9.95], [-0.0, 0.085, 9.934], [-7.986, 12.121, 10.06], [-4.031, 12.034, 10.058], [-0.059, 5.806, 11.245], [-3.831, 5.973, 11.293], [-0.219, 2.124, 11.261], [-7.732, 14.261, 11.505], [-4.272, 9.903, 11.492], [-8.009, 10.084, 11.585], [1.884, 5.576, 13.166], [-1.83, 6.36, 13.228], [-9.9, 10.455, 13.292], [-6.122, 9.74, 13.3], [-10.892, 13.062, 13.294], [-4.299, 11.944, 13.297], [-5.096, 7.192, 13.305], [-7.695, 12.26, 13.316], [-0.108, 3.743, 13.427], [-8.881, 15.089, 13.548], [-3.12, 9.189, 13.568], [-3.623, 3.847, 13.649], [-5.973, 12.107, 15.548], [-3.293, 6.857, 15.559], [-0.561, 1.403, 15.563], [-9.305, 12.692, 15.584], [-6.632, 7.519, 15.588], [0.124, 6.069, 15.565], [1.412, 3.408, 15.571], [-7.331, 14.743, 15.624], [-4.593, 9.503, 15.622], [-1.803, 4.079, 15.586], [-7.977, 10.094, 15.623], [-1.261, 8.831, 15.57], [-7.626, 12.425, 17.884], [-4.272, 11.785, 17.881], [-10.955, 13.104, 17.862], [-1.571, 6.48, 17.8], [1.766, 5.757, 17.834], [-4.928, 7.139, 17.836], [-9.624, 10.408, 17.88], [-6.302, 9.786, 17.88], [-8.95, 15.109, 17.876], [-3.581, 4.457, 17.791], [-0.234, 3.755, 17.845], [-2.914, 9.147, 17.844], [-7.97, 10.084, 20.119], [-4.612, 9.417, 20.123], [-7.281, 14.805, 20.139], [-1.903, 4.14, 20.015], [1.44, 3.394, 20.116], [-1.249, 8.834, 20.07], [-5.962, 12.093, 20.117], [-6.598, 7.423, 20.115], [-9.324, 12.776, 20.123], [0.122, 6.136, 20.042], [-0.559, 1.415, 20.115], [-3.278, 6.799, 20.062]]}, "structure_relaxed_in_r2scan": {"lattice_angstrom": [[4.014, 4.014, 0.0], [-12.041, 12.041, 0.0], [-1.595, 4.873, 37.767]], "species": ["Zr", "Zr", "Zr", "Zr", "Zr", "Ru", "Ru", "Ru", "Ru", "Ru", "Ru", "Zr", "Ru", "Ru", "Zr", "Ru", "Zr", "Zr", "Ru", "Zr", "Ru", "Zr", "Zr", "As", "As", "Zr", "As", "As", "As", "As", "Al", "Al", "Al", "Al", "Al", "Al", "As", "As", "As", "As", "As", "As", "Al", "Al", "Al", "Al", "Al", "Al", "As", "As", "As", "As", "As", "As", "Al", "Al", "Al", "Al", "Al", "Al", "As", "As", "As", "As", "As", "As", "Al", "Al", "Al", "Al", "Al", "Al", "As", "As", "As", "As", "As", "As", "Al", "Al", "Al", "Al", "Al", "Al", "As", "As", "As", "As", "As", "As", "Al", "Al", "Al", "Al", "Al", "Al", "As", "As", "As", "As", "As", "As", "Al", "Al", "Al", "Al", "Al", "Al", "As", "As", "As", "As", "As", "As", "Al", "Al", "Al", "Al", "Al", "Al", "As", "As", "As", "As", "As", "As", "Zr", "Zr", "Ru", "Ru", "Zr", "Zr", "Zr", "Zr", "Ru", "Ru", "Ru", "As", "Ru", "Ru", "Ru", "Ru", "Ru", "Ru", "Zr", "Zr", "Zr", "Zr", "Zr", "Zr", "Zr", "Zr", "Zr", "Zr", "Zr", "Zr", "Ru", "Ru", "Ru", "Ru", "Ru", "Ru", "Zr", "Zr", "Zr", "Zr", "Zr", "Zr", "Ru", "Ru", "Ru", "Ru", "Ru", "Ru"], "cartesian_positions_angstrom": [[-8.645, 13.052, -15.52], [0.027, 1.561, -15.567], [-6.054, 7.481, -15.402], [-2.689, 6.86, -15.393], [0.665, 6.211, -15.358], [-4.006, 9.566, -15.435], [-7.348, 10.255, -15.423], [-10.671, 10.991, -15.455], [2.043, 3.588, -15.481], [-1.273, 4.192, -15.408], [-4.669, 4.815, -15.366], [-5.393, 12.306, -15.266], [-4.325, 7.345, -13.374], [-10.325, 13.39, -13.355], [-8.856, 10.942, -13.261], [-1.349, 1.752, -13.33], [-5.623, 9.697, -13.226], [-8.184, 15.305, -13.164], [-7.712, 7.934, -13.208], [0.458, 3.795, -13.18], [-1.378, 6.537, -13.024], [-2.995, 4.508, -13.096], [-2.337, 9.13, -13.026], [0.67, 6.102, -11.795], [-8.58, 13.216, -11.45], [-5.969, 12.508, -11.466], [-7.586, 9.716, -11.284], [-4.354, 5.99, -11.302], [0.027, 1.482, -11.262], [-4.019, 10.379, -11.159], [-10.363, 11.432, -10.821], [-2.044, 6.261, -10.538], [-1.945, 2.074, -9.827], [1.922, 2.05, -9.717], [-2.098, 10.066, -9.709], [-5.893, 9.967, -9.597], [-1.952, 4.234, -8.718], [-2.012, 7.922, -8.592], [-6.042, 12.198, -8.617], [-10.118, 12.025, -8.424], [1.965, 4.09, -8.438], [-5.974, 7.979, -8.272], [-3.955, 4.021, -7.232], [-8.008, 12.036, -7.158], [-0.095, 4.061, -7.102], [-4.097, 12.062, -7.08], [-3.905, 7.966, -7.006], [3.962, 4.006, -7.013], [-8.035, 10.059, -5.679], [-8.04, 14.011, -5.668], [-4.002, 5.945, -5.668], [-4.009, 10.034, -5.674], [-0.016, 2.043, -5.674], [0.009, 6.069, -5.704], [-6.021, 6.021, -4.257], [-6.021, 10.034, -4.257], [-2.007, 2.007, -4.257], [-2.007, 6.021, -4.257], [-10.034, 10.034, -4.257], [2.007, 2.007, -4.257], [-6.021, 8.028, -2.838], [-6.021, 12.041, -2.838], [-2.007, 4.014, -2.838], [-2.007, 8.028, -2.838], [-10.034, 12.041, -2.838], [2.007, 4.014, -2.838], [-4.014, 4.014, -1.419], [-4.014, 8.028, -1.419], [0.0, 0.0, -1.419], [0.0, 4.014, -1.419], [-8.028, 8.028, -1.419], [-8.028, 12.041, -1.419], [-4.014, 6.021, 0.0], [-4.014, 10.034, 0.0], [0.0, 2.007, 0.0], [0.0, 6.021, 0.0], [-8.028, 10.034, 0.0], [-8.028, 14.048, 0.0], [-2.007, 2.007, 1.419], [-2.007, 6.021, 1.419], [-10.034, 10.034, 1.419], [2.007, 2.007, 1.419], [-6.021, 6.021, 1.419], [-6.021, 10.034, 1.419], [-2.007, 4.014, 2.838], [-2.007, 8.028, 2.838], [-10.034, 12.041, 2.838], [2.007, 4.014, 2.838], [-6.021, 8.028, 2.838], [-6.021, 12.041, 2.838], [0.0, 0.0, 4.257], [0.0, 4.014, 4.257], [-8.028, 8.028, 4.257], [-8.028, 12.041, 4.257], [-4.014, 4.014, 4.257], [-4.014, 8.028, 4.257], [0.031, 1.999, 5.664], [-0.024, 6.012, 5.655], [-8.033, 10.038, 5.701], [-7.99, 14.043, 5.685], [-4.045, 6.037, 5.663], [-4.041, 10.038, 5.696], [2.007, 5.989, 7.025], [-2.042, 6.045, 7.071], [-9.995, 14.03, 7.087], [-6.039, 6.043, 7.104], [-6.041, 10.046, 7.147], [-10.021, 10.039, 7.156], [-2.086, 3.984, 8.38], [2.044, 4.0, 8.471], [-1.979, 8.051, 8.501], [-6.056, 8.034, 8.573], [-6.025, 12.048, 8.614], [-10.014, 12.065, 8.582], [-0.067, 4.011, 9.71], [-3.98, 7.987, 9.9], [0.03, 7.949, 9.95], [-0.011, 0.074, 9.965], [-8.033, 12.084, 10.054], [-4.02, 12.018, 10.059], [-0.091, 5.821, 11.26], [-3.842, 5.989, 11.246], [-0.226, 2.162, 11.251], [-7.845, 14.204, 11.478], [-4.247, 9.903, 11.49], [-8.054, 10.056, 11.6], [1.881, 5.594, 13.182], [-1.891, 6.576, 13.202], [-10.022, 10.522, 13.235], [-6.131, 9.686, 13.323], [-10.881, 13.079, 13.28], [-4.289, 11.922, 13.303], [-5.118, 7.123, 13.285], [-7.713, 12.219, 13.292], [-0.036, 3.723, 13.372], [-8.881, 15.176, 13.544], [-3.144, 9.062, 13.554], [-3.56, 3.896, 13.649], [-5.971, 12.104, 15.543], [-3.324, 6.829, 15.599], [-0.517, 1.395, 15.584], [-9.268, 12.686, 15.576], [-6.673, 7.493, 15.599], [0.167, 6.064, 15.569], [1.463, 3.396, 15.581], [-7.292, 14.73, 15.603], [-4.632, 9.479, 15.618], [-1.756, 4.084, 15.575], [-7.969, 10.088, 15.584], [-1.285, 8.82, 15.565], [-7.614, 12.424, 17.867], [-4.277, 11.781, 17.852], [-10.938, 13.091, 17.844], [-1.561, 6.463, 17.776], [1.798, 5.755, 17.804], [-4.929, 7.12, 17.825], [-9.606, 10.407, 17.882], [-6.307, 9.784, 17.882], [-8.93, 15.104, 17.878], [-3.564, 4.442, 17.806], [-0.204, 3.756, 17.835], [-2.925, 9.131, 17.862], [-7.956, 10.071, 20.125], [-4.598, 9.423, 20.119], [-7.262, 14.787, 20.146], [-1.902, 4.118, 20.0], [1.448, 3.402, 20.098], [-1.238, 8.804, 20.064], [-5.94, 12.088, 20.096], [-6.581, 7.415, 20.092], [-9.299, 12.777, 20.112], [0.121, 6.109, 20.014], [-0.551, 1.417, 20.08], [-3.275, 6.79, 20.051]]}}], "notes_on_the_results": {"notes": ["in cells 1, 2, 3 and 4 the two interfaces together are rich in the semiconductor's anions, as the search could choose among a face's endings and add atoms; a real contact with fewer to draw on could have another barrier", "in 1 of its 4 cells the two crystals have mixed, so the interface isn't abrupt: the barrier there is that of the mixed layer found, and not of the contact's own crystal and face, and the interface energy includes the heat of that reaction, as far as this thin cell and short search let it go", "the search could add or remove atoms at the chemical potentials given, as if from a reservoir, and the interface energy includes what that gained; had the two crystals been their only source, with pure elements left over, the same cells would give 1.65 J/m², or less if those elements reacted in turn"]}, "run_times": ["structure search with the learned potential PET-MAD, 4 runs (157 to 174 atoms): 722 to 982 s each on 16 vCPUs (AMD EPYC).", "r²SCAN relaxation in our DFT code, 4 runs (157 to 174 atoms): 218 to 561 s each on 16 vCPUs (AMD EPYC, Intel Xeon).", "r²SCAN single point in our DFT code (157 atoms): 534 s on 60 vCPUs (AMD EPYC).", "r²SCAN single point in our DFT code, 2 runs (172 to 173 atoms): 154 to 270 s each on 16 vCPUs (AMD EPYC, Intel Xeon).", "r²SCAN single point in our DFT code (174 atoms): 204 s on 60 vCPUs (AMD EPYC)."]}